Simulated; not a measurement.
{"formula": "GaAl3P4", "space_group": "P-43m", "property": "a dopant's or impurity's charge states, levels and formation energy", "of": {"defect": "La on Al's site"}, "series": ["Guests on Al's site in GaAl3P4 (P-43m)", "La on Al's site in different crystals"], "results": {"r²SCAN": {"method": {"name": "r²SCAN supercell at one k-point, searched from several starting structures in PBEsol, corrected for its size, and set against HSE06's band edges", "program": "VASP 6.6.1 for the supercells and the alignment of the band edges, and our DFT code for the host's permittivities, gap in HSE06 and competing phases, with our own scripts for the search, the relaxations and the size correction", "known_error": "As it's run here, against 16 measured levels of s and p elements on a site (12 in Si or Ge), this method was 0.09 eV off on average, or 7% of the gap (34% at worst), where guessing mid-gap is 31% off. That passed our mark. It gave no value for 2 more. The tests of the method as it's run here weren't blind: the calculation, and our rules for which values count, were refined after results on those cases had been seen, though nothing was fitted to them. Formation energies were checked only for 8 interstitial 3d metals in Si, and were 0.43 eV (16%) from measured ones on average, and mostly too low.", "formation_energies": "They are VASP's, and aren't shifted to our DFT code's, since no repeat in that code gave one. Only one of the host's elements is set by our DFT code's formation energy of the host. VASP's PAW files here are lighter, and on 247 binary compounds such files' formation energies differed from our DFT code's by 2% on average, but by up to 0.6 eV an ion in oxides."}, "values": {"stable_charges": null, "transition_levels": null, "formation_energy_with_fermi_level_at_valence_band_top_eV": null, "formation_energy_with_fermi_level_in_mid_gap_eV": null}}, "HSE06": {"method": {"name": "HSE06 supercell at one k-point, with the atoms relaxed from where r²SCAN left them after a search in PBEsol, and corrected for its size", "program": "Our DFT code, after the semilocal runs in VASP 6.6.1, with our own scripts for the search, the relaxations and the size correction", "known_error": "As it's run here, against 18 measured levels of s and p elements on a site (13 in Si or Ge), this method was 0.08 eV off on average, or 9% of the gap (36% at worst), and mostly too high, where guessing mid-gap is 32% off. That passed our mark. The tests of the method as it's run here weren't blind: the calculation, and our rules for which values count, were refined after results on those cases had been seen, though nothing was fitted to them."}, "values": {"stable_charges": null, "transition_levels": null}}, "DD-RSH-CAM": {"method": {"name": "DD-RSH-CAM supercell at one k-point, with the atoms relaxed from where r²SCAN left them after a search in PBEsol, and corrected for its size", "program": "Our DFT code, after the semilocal runs in VASP 6.6.1, with our own scripts for the search, the relaxations and the size correction", "known_error": "As it's run here, against 16 measured levels of s and p elements on a site (13 in Si or Ge), this method was 0.10 eV off on average, or 10% of the gap (42% at worst), and mostly too high, where guessing mid-gap is 31% off. That passed our mark. It gave no value for 2 more. The tests of the method as it's run here weren't blind: the calculation, and our rules for which values count, were refined after results on those cases had been seen, though nothing was fitted to them."}, "values": {"stable_charges": null, "transition_levels": null}}}, "agreement": "No functional gave this defect settled charges or levels, so there are none to compare.", "explaining_quantities": {"about": "These are for the first supercell, and the charges that came out stable, except those whose energy is only an estimate. Each functional relaxes from the last one's structure, and stops once it's predicted to gain under 8 meV more (16 in r²SCAN, after its first step), so distances may be a few hundredths of an Å off its own minimum, or still the last one's. One k-point can split bonds that should be equal, by as much as 6% for a soft centre in a narrow gap, and so a splitting of that size doesn't show a real distortion. A guest's move off its site may be false too. Orbitals are Kohn–Sham ones at the supercell's one k-point, which misses the band edges, and count from that functional's own valence-band top with no correction for the cell's charge, so they aren't transition levels. The nearest atoms needn't all be bonded.", "host_band_edges_on_r²SCAN's_structure_with_the_mean_potentials_aligned": {"r²SCAN": {"valence_band_top_eV": 0.0, "conduction_band_bottom_eV": 1.94}, "HSE06": {"valence_band_top_eV": -0.29, "conduction_band_bottom_eV": 2.02}}, "r²SCAN": {"moments_and_shares": "within VASP's atomic spheres", "nearest_atoms_of_the_replaced_atom_Å": {"P": [2.37, 2.37, 2.37, 2.37]}, "by_charge": {"+1": {"is_settled": false, "nearest_atoms_Å": {"P": [2.73, 2.73, 2.81, 2.87]}, "guest_off_its_site_Å": 0.59, "largest_move_of_a_host_atom_Å": 0.67, "the_cell's_moment_μB": 1, "moment_on_the_guest_μB": 0.07, "highest_filled_orbital": {"eV": -0.22, "percent_on_the_guest": 12}, "lowest_empty_orbital": {"eV": 0.26, "percent_on_the_guest": 18}}, "0": {"is_settled": false, "no_atom_moved_in_this_functional": true, "nearest_atoms_Å": {"P": [2.74, 2.74, 2.75, 2.76]}, "guest_off_its_site_Å": 0.08, "largest_move_of_a_host_atom_Å": 0.42, "the_cell's_moment_μB": 0, "highest_filled_orbital": {"eV": -0.14, "percent_on_the_guest": 17}, "lowest_empty_orbital": {"eV": 2.25, "percent_on_the_guest": 13}}}}, "HSE06": {"moments_and_shares": "Hirshfeld's and Voronoi's, in our DFT code", "nearest_atoms_of_the_replaced_atom_Å": {"P": [2.37, 2.37, 2.37, 2.37]}, "by_charge": {"+1": {"is_settled": false, "nearest_atoms_Å": {"P": [2.73, 2.73, 2.8, 2.84]}, "guest_off_its_site_Å": 0.58, "largest_move_of_a_host_atom_Å": 0.67, "the_cell's_moment_μB": 1, "moment_on_the_guest_μB": 0.1, "highest_filled_orbital": {"eV": -0.27, "percent_on_the_guest": 6}, "lowest_empty_orbital": {"eV": 0.58, "percent_on_the_guest": 10}}, "0": {"is_settled": false, "nearest_atoms_Å": {"P": [2.75, 2.75, 2.77, 2.77]}, "guest_off_its_site_Å": 0.08, "largest_move_of_a_host_atom_Å": 0.43, "the_cell's_moment_μB": 0, "highest_filled_orbital": {"eV": -0.22, "percent_on_the_guest": 9}, "lowest_empty_orbital": {"eV": 2.66, "percent_on_the_guest": 5}}}}, "DD-RSH-CAM": {"moments_and_shares": "Hirshfeld's and Voronoi's, in our DFT code", "nearest_atoms_of_the_replaced_atom_Å": {"P": [2.37, 2.37, 2.37, 2.37]}, "by_charge": {"+1": {"is_settled": false, "nearest_atoms_Å": {"P": [2.73, 2.74, 2.8, 2.84]}, "guest_off_its_site_Å": 0.58, "largest_move_of_a_host_atom_Å": 0.68, "the_cell's_moment_μB": 1, "moment_on_the_guest_μB": 0.1, "highest_filled_orbital": {"eV": -0.26, "percent_on_the_guest": 6}, "lowest_empty_orbital": {"eV": 0.82, "percent_on_the_guest": 9}}, "0": {"is_settled": false, "nearest_atoms_Å": {"P": [2.76, 2.76, 2.78, 2.78]}, "guest_off_its_site_Å": 0.08, "largest_move_of_a_host_atom_Å": 0.44, "the_cell's_moment_μB": 0, "highest_filled_orbital": {"eV": -0.21, "percent_on_the_guest": 9}, "lowest_empty_orbital": {"eV": 2.84, "percent_on_the_guest": 4}}}}}, "structure": {"host": {"relaxed_in": "r²SCAN", "relaxed_by": "our DFT code", "cell": {"a": 5.473}, "sites": [["Ga", "1a", 0, 0, 0], ["Al", "3c", 0, 0.5, 0.5], ["P", "4e", 0.2502, 0.2502, 0.2502]], "starting_structure": "an ordered model of a disordered alloy, made by putting other elements into a structure from the Materials Project or the Crystallography Open Database and relaxing it with the learned potential PET-OMat"}, "defect_in_r²SCAN": {"supercell_vectors_Å": [[-5.473, -5.473, 5.473], [-5.473, 5.473, 5.473], [-5.473, 0.0, -10.945]], "the_16_nearest_atoms_from_the_guest_by_charge_Å": {"+1, not settled": [["P", -1.71, -1.83, 1.09], ["P", 1.84, 1.69, 1.11], ["P", -1.41, 1.36, -2.02], ["P", 1.42, -1.52, -1.97], ["Ga", 0.06, 2.8, 2.24], ["Al", -2.83, -0.08, 2.23], ["Ga", 0.07, -2.93, 2.22], ["Al", 2.92, -0.09, 2.24], ["Al", -2.73, 2.69, -0.61], ["P", -1.29, 1.26, 3.46], ["P", 1.42, -1.43, 3.48], ["Al", 2.79, -2.84, -0.63], ["Al", 2.91, 2.79, -0.63], ["Al", -2.82, -2.94, -0.63], ["Ga", 0.02, 2.66, -3.34], ["Al", 2.75, -0.11, -3.29]], "0, not settled": [["P", 1.63, 1.52, 1.58], ["P", -1.6, 1.52, -1.63], ["P", -1.54, -1.69, 1.54], ["P", 1.55, -1.66, -1.56], ["Ga", 0.02, 2.73, 2.78], ["Al", -2.8, 2.73, -0.04], ["Al", -2.78, -0.12, 2.74], ["Al", 2.83, 2.73, -0.01], ["Ga", 0.01, 2.73, -2.83], ["Al", 2.79, -0.11, -2.79], ["Al", 2.82, -0.08, 2.78], ["Al", -2.79, -0.08, -2.83], ["Al", -2.78, -2.9, -0.02], ["Ga", 0.02, -2.9, 2.78], ["Al", 2.8, -2.89, -0.03], ["Ga", 0.01, -2.89, -2.83]]}}}, "notes": {"on all the methods": ["Charges from +2 to −2 were calculated, in a supercell of 48 atoms whose images lie 9.5 Å apart. There, at one mean-value k-point, away from Γ, VASP relaxed 19 defect structures with PBEsol, and then, with r²SCAN, the best at each charge that the defect held. A relaxation stops, often at its first step in the second functional, once it is predicted to gain under 4 meV more in the first or 8 meV in the second (16 after its first step), and that gain is counted. One that runs out of steps may have up to 50 meV left. The size correction (after Kumagai and Oba) uses a static permittivity of 10.0.", "An electron that might trap itself beside it wasn't sought.", "Only the nearest neighbours are listed, so longer bonds may be left out.", "Every value leaves out spin–orbit coupling, which in r²SCAN narrows the host's gap by 0.02 eV (1%).", "The host was relaxed with its symmetry kept. On a coarser k-mesh that both codes took, VASP's gap with the supercell's PAW files differs from our DFT code's in HSE06 by +0.003 eV (+0.1%), and in DD-RSH-CAM by +0.009 eV (+0.4%).", "DD-RSH-CAM's share of exact exchange comes from the electronic permittivity in r²SCAN, and wasn't made self-consistent. Fitted to the screening in the random-phase approximation on r²SCAN's bands, its inverse range is 1.24 Å⁻¹.", "The search can miss a lower structure. In the quickest 59 settled defects of a random sample, twelve further random starting structures at each charge that they held lowered the least energy at some Fermi level by over 0.1 eV in 8, in r²SCAN's first supercell, and by up to 1.3 eV (26% of that gap). This record's search had no such random structures.", "To scale any error here, 0.1 eV is 4.3% of this crystal's gap in HSE06. The tests and other runs of ours that the methods' notes cite mostly used earlier builds of the programs."], "on r²SCAN": ["The band edges are HSE06's, by our DFT code, 2.3 eV apart, with the top placed by VASP. Aligned by the mean electrostatic potential, HSE06's valence-band top lies 0.29 eV below r²SCAN's, and its conduction-band bottom 0.08 eV above r²SCAN's, whose gap is 1.94 eV with the supercell's settings. Unless it is said below, a deep level stays put while those edges move, so its depth changes by that edge's shift.", "The defect's levels aren't settled, since the search for a trapped hole found, as its lowest, one that has at most a quarter of its orbital on any one atom, and whose depth this method can't give.", "What follows is what came out all the same, and none of it is settled. As the Fermi level rises through the gap, the defect's charge goes from +1 to 0. (+1/0) lies 0.19 eV above the valence-band top and 2.12 eV below the conduction-band bottom.", "At a charge of 0, it has 4 P at 2.75 Å, where Al had 4 P at 2.37 Å. At a charge of +1, with one unpaired electron and 68% of the atoms' spin on two P and one La, it has 4 P at 2.73 to 2.87 Å, where Al had 4 P at 2.37 Å, and lies 0.6 Å off the site.", "Formation energy, not settled: 2.79 eV with the Fermi level in mid-gap (2.61 eV at the valence-band top and 2.79 eV at the conduction-band bottom), under the conditions of growth that favour the defect most, with chemical potentials, counted from the elements at 0 K, of −3.45 eV for La and −1.32 eV for Al, in equilibrium with solid AlP from the Materials Project and solid LaP from the Materials Project. These energies put the crystal 3 meV per atom above its competing phases of other formulas, which is within the functional's error, so it is taken as level with them, which narrows the chemical potentials' range or fixes them.", "At a charge of +1 the defect can capture an electron from the conduction-band bottom, which frees 2.12 eV. Its luminescence isn't settled, since its levels aren't, so these numbers are only for information. The atoms then move, by 7.1 amu^½ Å in mass-weighted distance, and give 0.33 eV to phonons, so the emission peaks at 1.78 eV. Of that relaxation, 0.04 eV is the correction for the cell's size, mostly for the ions' polarisation beyond it. The motion and its forces are only those within the cell. By the forces that set off that motion, the phonons' mean energy is 21 meV, and so the Huang–Rhys factor is 16. That makes the band 0.20 eV wide at half its height in the cold, and 0.32 eV at 300 K. The two states' parabolas cross 2.4 eV up, which is the classical barrier to capture without light. Any error in HSE06's gap passes into these energies.", "Where La has a partly filled d or f shell, its levels are less sure, since r²SCAN misplaces such a shell.", "These further numbers aren't settled. At a charge of +1 the search for a trapped hole found one that is bound by 0.17 eV, but only 25% of it lies on its leading atom. The distortion that traps the hole costs 0.33 eV, so that its light would peak at 1.81 eV.", "The chemical potentials rest on energies at 0 K in r²SCAN, by our DFT code, of the elements, the host and any competing phases, each relaxed within its symmetry and searched for lower magnetic states in small cells. Those phases were picked from lists of known and predicted crystals by earlier calculations and learned potentials' estimates, so one may have been missed. Unmeasured cells that seem to be only the host with a little of the guest weren't counted.", "The formation energy depends only on the difference between the two chemical potentials, and other pairs may give the same."], "on HSE06": ["The defect's levels aren't settled, since the search for a trapped hole found, as its lowest, one that has at most a quarter of its orbital on any one atom, and whose depth this method can't give. What follows is what came out all the same, and none of it is settled.", "Our DFT code then relaxed the perfect cell and five of the defect's structures in HSE06, on the same lattice. The perfect cell's atoms hardly moved. The valence-band top and the gap of 2.31 eV are HSE06's by our DFT code for the crystal's own cell, whose atoms were relaxed likewise, but on a k-mesh and with its symmetry kept. That hardly changed the gap.", "At each structure's end our DFT code searched for a lower electronic state, with the net spin free. The atoms were held in that search, so it can miss a state that is lower only once they have moved. At a charge of +2 the state that counts is that search's, with opposed moments and no net spin, and lies 0.06 eV below the state with no net spin from which the search began, which is part of its gain on relaxing.", "As the Fermi level rises through the gap, the defect's charge goes from +1 to 0. (+1/0) lies 0.02 eV above the valence-band top and 2.29 eV below the conduction-band bottom.", "Counting from the valence-band top, the study from r²SCAN's energies, in the same gap, has (+1/0) at 0.19 eV.", "At a charge of 0, it has 4 P at 2.76 Å, where Al had 4 P at 2.37 Å. At a charge of +1, with one unpaired electron and 51% of the atoms' spin on two P, it has 4 P at 2.73 to 2.84 Å, where Al had 4 P at 2.37 Å, and lies 0.6 Å off the site.", "The defect's own relaxation in HSE06 gained 0.08 eV at +2, 0.01 eV at +1, 0.00 eV at 0, 0.00 eV at −1 and 0.01 eV at −2.", "Where La has a partly filled d or f shell, its levels are less sure, since its starting structures and spins come from semilocal functionals, and a hybrid too can misplace such a shell."], "on DD-RSH-CAM": ["The defect's levels aren't settled, since the search for a trapped hole found, as its lowest, one that has at most a quarter of its orbital on any one atom, and whose depth this method can't give. What follows is what came out all the same, and none of it is settled.", "Our DFT code then relaxed the perfect cell and five of the defect's structures in DD-RSH-CAM, on the same lattice. The perfect cell's atoms moved by up to 0.01 Å, which gained 0.01 eV, and the defect's structures were given the same moves beforehand. The valence-band top and the gap of 2.46 eV are DD-RSH-CAM's by our DFT code for the crystal's own cell, whose atoms were relaxed likewise, but on a k-mesh and with its symmetry kept. That widened the gap by 0.01 eV. DD-RSH-CAM's share of exact exchange falls from 100% at short range to 13% at long range, which is the inverse of the crystal's electronic permittivity, and is half way between at 0.4 Å.", "At each structure's end our DFT code searched for a lower electronic state, with the net spin free. The atoms were held in that search, so it can miss a state that is lower only once they have moved. At a charge of +2 the state that counts is that search's, with opposed moments and no net spin, and lies 0.05 eV below the state with no net spin from which the search began, which is part of its gain on relaxing.", "As the Fermi level rises through the gap, the defect's charge goes from +1 to 0. (+1/0) lies 0.14 eV above the valence-band top and 2.32 eV below the conduction-band bottom.", "Counting from the valence-band top, the study from r²SCAN's energies, in HSE06's gap of 2.3 eV, has (+1/0) at 0.19 eV. That puts (+1/0) 2.12 eV below HSE06's conduction-band bottom.", "At a charge of 0, it has 4 P at 2.77 Å, where Al had 4 P at 2.37 Å. At a charge of +1, with one unpaired electron and 52% of the atoms' spin on two P, it has 4 P at 2.73 to 2.84 Å, where Al had 4 P at 2.37 Å, and lies 0.6 Å off the site.", "The defect's own relaxation in DD-RSH-CAM gained 0.07 eV at +2, 0.01 eV at +1, 0.00 eV at 0, 0.01 eV at −1 and 0.01 eV at −2.", "Where La has a partly filled d or f shell, its levels are less sure, since its starting structures and spins come from semilocal functionals, and a hybrid too can misplace such a shell."]}, "run_times": ["HSE06 single point, with a search for lower states, in our DFT code (48 atoms): 61 s on 8 vCPUs (AMD EPYC).", "HSE06 relaxation, with a search for lower states, in our DFT code, 6 runs (48 atoms): 26 to 293 s each on 8 vCPUs (AMD EPYC, Intel Xeon).", "HSE06 band edges of the host in our DFT code (8 atoms): 6 s on 16 vCPUs (AMD EPYC).", "HSE06 relaxation of the host's own cell in our DFT code (8 atoms): 13 s on 8 vCPUs (AMD EPYC).", "HSE06 band edges of the host in our DFT code (8 atoms): 11 s on 8 vCPUs (AMD EPYC).", "DD-RSH-CAM single point, with a search for lower states, in our DFT code (48 atoms): 70 s on 8 vCPUs (AMD EPYC).", "DD-RSH-CAM relaxation, with a search for lower states, in our DFT code, 6 runs (48 atoms): 40 to 432 s each on 8 vCPUs (AMD EPYC, Intel Xeon).", "DD-RSH-CAM band edges of the host in our DFT code (8 atoms): 5 s on 16 vCPUs (AMD EPYC).", "DD-RSH-CAM relaxation of the host's own cell in our DFT code (8 atoms): 17 s on 8 vCPUs (AMD EPYC).", "DD-RSH-CAM band edges of the host in our DFT code (8 atoms): 25 s on 8 vCPUs (Intel Xeon)."]}